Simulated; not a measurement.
{"formula": "MgPtAl", "space_group": "Pnma", "property": "Bader charges", "method": {"name": "r²SCAN, with Bader's analysis of the density", "program": "our DFT code", "known_error": "In our tests on over 100 crystals, our DFT code's and VASP's mean charges of an element differed by 0.01 e in the median, and by about 0.3 e at most, in perchlorates, where our DFT code's match a calculation with all the electrons."}, "notes": ["A Bader charge is not an oxidation state: in a salt it's usually smaller, and in an alloy it also counts how the atoms share the space.", "Our own script averages the atoms' charges, and gives any maximum of the density on a bond between two like atoms of a non-metal or metalloid to those atoms.", "Electrons between the atoms, as in an electride, count as an atom's unless the density has a maximum there.", "The values leave out spin–orbit coupling."], "structure": {"cell": {"a": 6.458, "b": 4.006, "c": 7.789}, "sites": [["Mg", "4c", 0.0334, 0.25, 0.1663], ["Pt", "4c", 0.271, 0.25, 0.8646], ["Al", "4c", 0.1464, 0.25, 0.5536]], "relaxed_in": "r²SCAN", "starting_structure": "a calculated one from the Open Quantum Materials Database"}, "values": {"mean_charges_e": {"Mg": 1.61, "Pt": -3.45, "Al": 1.84}, "mean_basin_volumes_Å3": {"Mg": 6.0, "Pt": 37.0, "Al": 7.4}}, "ground_state": {"method": "r²SCAN", "program": "our DFT code", "energy_above_hull_meV_per_atom": 0, "magnetic_order": "none"}, "run_times": {"this_property": ["Our DFT code, r²SCAN single point with Bader charges (12 atoms, 450 k-points): 12 s on 16 vCPUs (AMD EPYC)."]}}